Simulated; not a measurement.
{"material": "AlN with Mg on 16.7% of the cation sites and Ta on 8.33% of the cation sites, as a (0001) film at -3% biaxial strain", "series": ["AlN with 8 Mg on cation sites and 4 Ta on cation sites, in a cell of 48 formula units, as a film: the strain changes", "AlN with 2n Mg on cation sites and n Ta on cation sites, in a cell of 48 formula units, as a film at -3% strain: the number n changes"], "method": "Plane-wave PAW DFT in our DFT code, with static nuclei, in a neutral periodic cell of 48 formula units, Al36Mg8Ta4N48. Structures were searched with the learned potential PET-MAD, which also proposed the steps, and relaxed on r²SCAN+rVV10's forces at the k-point (¼, ¼, ¼). Values in r²SCAN, PBEsol and LDA are each relaxed again in that functional, on its own lattice, and HSE06's are single points on the r²SCAN+rVV10 structures. Energies, gaps and charges are taken on four k-points that include Γ, after a search for lower electronic states, which also tries spin in the main method, and in the others if the gap is narrow. A gap is between the last filled and the first empty level there, a defect's included. The smooth cutoff is centred at 570 eV, or 510 eV in HSE06. The film is a bulk cell with no surfaces, whose plane is held at this strain from the same composition's stress-free wurtzite phase (positive is tensile). Its height is free. The cations are in one fixed quasi-random arrangement. Coordinations are Hoppe's effective ones, with their weighted bond lengths. The layered structure is the wurtzite's own cell, relaxed with each column's mean buckling held at zero, so it needn't be a minimum. Two cells' levels are lined up by the mean electrostatic potential at their N atoms. There is no vibrational, surface or interface energy.", "known_errors": ["The checks against measurements give mean differences, for r²SCAN+rVV10 unless another method is named. Our marks were set beforehand. A value's is in brackets, and changes between compositions or stresses have to be within 50% of their size, with 80% going the right way.", "The lattice constant a, against AlScN and GaScN films: 0.8% off on 13 values (mark 1%); the changes are 31% off; 9 of 9 go the right way. This met our marks.", "The ratio c/a, against AlScN, AlBN, GaScN and ZnMgO films: 0.9% off on 20 values (mark 1.5%); the changes are 33% off; 12 of 12 go the right way. This met our marks.", "The HSE06 gap, against AlScN, AlBN, AlYN and ZnMgO films: 12% off on 13 values (mark 10%); the changes are 39% off; 7 of 8 go the right way. This missed our marks.", "The dopant's share past which rock salt is lower than wurtzite, against where it first appears in films: 33% off on 4 values (mark 25%). This missed our marks. It's 49% against 35 to 40% in AlScN, 37% against 58% in ZnMgO, and 19% against 30% in AlCrN.", "Other dopants weren't checked, nor the effects of vacancies or strain.", "VASP's r²SCAN+rVV10 differs by 1% on 7 energies (of 339 meV per formula unit on average).", "In undoped crystals, on 33 energies (of 350 meV per formula unit on average), the differences from the RPA are 3% for r²SCAN+rVV10, 5% for r²SCAN, 9% for PBEsol, 6% for LDA and 4% for HSE06.", "A doped cell's stress-free phases are searched twice, the second time harder. So a lower form may remain.", "Another quasi-random arrangement of the dopants changed 36 energies between phases by 5% on average, and 27 meV per formula unit at most."], "energy_over_the_wurtzite_phase_meV_per_formula_unit": {"layered hexagonal (held flat)": {"r²SCAN+rVV10": 564.6, "r²SCAN": 566.0, "PBEsol": 526.0, "LDA": 536.2, "HSE06": 561.3, "methods_agree_on_the_sign": "yes"}}, "lowest_of_these": {"r²SCAN+rVV10": "wurtzite", "r²SCAN": "wurtzite", "PBEsol": "wurtzite", "LDA": "wurtzite", "HSE06": "wurtzite"}, "changes": {"from": "AlN with Mg on 16.7% of the cation sites and Ta on 8.33% of the cation sites, as a (0001) film at 0% biaxial strain", "the layered hexagonal (held flat) phase's energy over the wurtzite phase's, in meV per formula unit": {"r²SCAN+rVV10": 247.6, "r²SCAN": 241.3, "PBEsol": 243.5, "LDA": 254.3, "HSE06": 243.3, "methods_agree_on_the_sign": "yes"}, "the wurtzite phase's gap, in eV": {"r²SCAN+rVV10": -0.34, "r²SCAN": -0.33, "PBEsol": -0.33, "LDA": -0.34, "HSE06": -0.34, "methods_agree_on_the_sign": "yes"}, "the wurtzite phase's last filled and first empty levels, in eV": {"HSE06": [0.11, -0.23]}}, "phases": {"wurtzite": {"search": "PET-MAD relaxed 17 starts, of which 17 kept this phase, and r²SCAN+rVV10 refined 1.", "r²SCAN+rVV10": {"a_A": 3.084, "c_A": 5.133, "c_over_a": 1.664, "mean_u": 0.3746, "least_and_most_buckling_of_a_column_A": [0.48, 0.75], "volume_per_cation_site_A3": 21.15, "by_element": {"Al": {"coordination": 3.9, "bond_A": 1.869, "bader_charge_e": 2.5}, "Mg": {"coordination": 3.9, "bond_A": 2.012, "bader_charge_e": 1.69}, "Ta": {"coordination": 4.0, "bond_A": 1.927, "bader_charge_e": 2.49}, "N": {"coordination": 3.9, "bond_A": 1.892, "bader_charge_e": -2.36}}, "mean_stress_in_the_plane_GPa": -13.0}, "r²SCAN": {"a_A": 3.088, "c_A": 5.14}, "PBEsol": {"a_A": 3.093, "c_A": 5.147}, "LDA": {"a_A": 3.068, "c_A": 5.104}, "gap_eV": {"r²SCAN+rVV10": 2.0, "r²SCAN": 2.02, "PBEsol": 1.66, "LDA": 1.64, "HSE06": 2.83}}, "layered hexagonal (held flat)": {"r²SCAN+rVV10": {"a_A": 3.084, "c_A": 4.641, "c_over_a": 1.505, "mean_u": 0.5, "least_and_most_buckling_of_a_column_A": [0.0, 0.0], "volume_per_cation_site_A3": 19.12, "by_element": {"Al": {"coordination": 3.3, "bond_A": 1.774, "bader_charge_e": 2.52}, "Mg": {"coordination": 3.5, "bond_A": 1.904, "bader_charge_e": 1.69}, "Ta": {"coordination": 3.7, "bond_A": 1.896, "bader_charge_e": 2.51}, "N": {"coordination": 3.3, "bond_A": 1.801, "bader_charge_e": -2.38}}, "mean_stress_in_the_plane_GPa": -51.3}, "r²SCAN": {"a_A": 3.088, "c_A": 4.679}, "PBEsol": {"a_A": 3.093, "c_A": 4.614}, "LDA": {"a_A": 3.068, "c_A": 4.556}, "gap_eV": {"r²SCAN+rVV10": 0.87, "r²SCAN": 0.93, "PBEsol": 0.55, "LDA": 0.47, "HSE06": 1.6}, "last_filled_and_first_empty_levels'_shifts_from_the_wurtzite_phase_eV": {"HSE06": [0.81, -0.42]}}}, "r²SCAN+rVV10_structure_of_the_wurtzite_phase": {"cell_A": [[9.253, 0.0, 0.0], [0.0, 10.685, 0.0], [0.0, 0.0, 10.266]], "fractional_positions": {"Al": "0.9996 0.0012 0.9953; 0.1615 0.2501 0.9995; 0.9970 0.1651 0.2449; 0.1573 0.4111 0.2505; 0.9978 0.0018 0.4989; 0.1592 0.2525 0.4906; 0.9922 0.1666 0.7512; 0.1566 0.4176 0.7561; 0.9973 0.4997 0.9996; 0.0014 0.6613 0.2550; 0.1634 0.9252 0.2565; 0.9964 0.4964 0.5022; 0.1575 0.7543 0.4978; 0.9925 0.6636 0.7511; 0.1585 0.9213 0.7552; 0.3320 0.1689 0.2567; 0.5029 0.4078 0.2546; 0.5044 0.2501 0.4889; 0.3327 0.4920 0.0003; 0.5059 0.7528 0.9900; 0.5020 0.9301 0.2576; 0.5053 0.7538 0.5013; 0.5076 0.9191 0.7521; 0.8298 0.2471 0.9962; 0.6699 0.1635 0.2510; 0.6705 0.9994 0.4982; 0.8337 0.2499 0.4989; 0.6734 0.1645 0.7478; 0.8334 0.4156 0.7498; 0.6682 0.4986 0.9938; 0.8396 0.7520 0.9886; 0.8369 0.9244 0.2520; 0.6713 0.4932 0.5073; 0.8386 0.7535 0.5039; 0.6765 0.6652 0.7527; 0.8352 0.9190 0.7511", "Mg": "0.1562 0.7553 0.9995; 0.3334 0.9997 0.0020; 0.5062 0.2495 0.0045; 0.3328 0.9990 0.4910; 0.5075 0.4141 0.7588; 0.3313 0.4906 0.5006; 0.6689 0.0008 0.9979; 0.8383 0.4097 0.2515", "Ta": "0.3314 0.1666 0.7408; 0.3308 0.6667 0.2520; 0.3322 0.6693 0.7556; 0.6726 0.6700 0.2488", "N": "0.0012 0.9992 0.1844; 0.1659 0.2481 0.1851; 0.9970 0.1649 0.4327; 0.1520 0.4145 0.4309; 0.9986 0.0036 0.6838; 0.1562 0.2552 0.6816; 0.9995 0.1690 0.9348; 0.1638 0.4165 0.9398; 0.0095 0.5068 0.1820; 0.1632 0.7532 0.2014; 0.9971 0.6637 0.4396; 0.1519 0.9125 0.4365; 0.9995 0.5005 0.6883; 0.1592 0.7521 0.6860; 0.9910 0.6579 0.9303; 0.1573 0.9235 0.9303; 0.3323 0.0013 0.2059; 0.5008 0.2455 0.2033; 0.3297 0.1802 0.4408; 0.5134 0.4165 0.4353; 0.3332 0.9910 0.6935; 0.5060 0.2416 0.6761; 0.3239 0.1770 0.9239; 0.5005 0.4270 0.9520; 0.3315 0.4947 0.1927; 0.4993 0.7576 0.1825; 0.3337 0.6767 0.4399; 0.5137 0.9095 0.4367; 0.3208 0.5037 0.6993; 0.5076 0.7478 0.6849; 0.3390 0.6609 0.9447; 0.4999 0.9062 0.9272; 0.6688 0.9968 0.1986; 0.8321 0.2379 0.1798; 0.6708 0.1639 0.4382; 0.8332 0.4157 0.4485; 0.6698 0.9981 0.6835; 0.8346 0.2512 0.6842; 0.6752 0.1709 0.9232; 0.8340 0.4158 0.9379; 0.6586 0.5065 0.1847; 0.8433 0.7526 0.1842; 0.6701 0.6647 0.4391; 0.8354 0.9144 0.4372; 0.6771 0.5069 0.6879; 0.8343 0.7529 0.6862; 0.6708 0.6672 0.9403; 0.8441 0.9117 0.9314"}}, "run_times": ["one phase's search with PET-MAD, and its r²SCAN+rVV10 relaxations in our DFT code, 2 runs (96 atoms): 186 to 250 s each on 8 vCPUs (AMD EPYC).", "one phase's r²SCAN+rVV10 relaxations in our DFT code as a clamped film, with starts and steps from PET-MAD (96 atoms): 180 s on 8 vCPUs (Intel Xeon).", "one route's r²SCAN+rVV10 relaxations and elastic bands in our DFT code, with starts and steps from PET-MAD (96 atoms): 1,615 s on 8 vCPUs (Intel Xeon).", "r²SCAN+rVV10 single points in our DFT code, with a search for lower electronic states and Bader charges (96 atoms): 987 s on 8 vCPUs (Intel Xeon).", "the phases, bands and saddle relaxed again in r²SCAN, in our DFT code, with steps from PET-MAD (96 atoms): 934 s on 8 vCPUs (Intel Xeon).", "r²SCAN single points in our DFT code, with a search for lower electronic states (96 atoms): 208 s on 8 vCPUs (AMD EPYC).", "the phases, bands and saddle relaxed again in PBEsol, in our DFT code, with steps from PET-MAD (96 atoms): 698 s on 8 vCPUs (AMD EPYC).", "PBEsol single points in our DFT code, with a search for lower electronic states (96 atoms): 393 s on 8 vCPUs (AMD EPYC).", "the phases, bands and saddle relaxed again in LDA, in our DFT code, with steps from PET-MAD (96 atoms): 672 s on 8 vCPUs (AMD EPYC).", "LDA single points in our DFT code, with a search for lower electronic states (96 atoms): 208 s on 8 vCPUs (AMD EPYC).", "HSE06 single points in our DFT code, with a search for lower electronic states (96 atoms): 54 s on one H100."]}